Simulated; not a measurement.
{"formula": "TlBe2VF8", "space_group": "R-3", "property": "effective masses", "method": {"name": "r²SCAN+U without spin–orbit coupling or phonons, as the bare bands' conductivity masses, averaged over each edge's carriers at 300 K", "program": "The DFT code and BoltzTraP2 26.3.1"}, "notes": ["A carrier's mass is the harmonic mean over directions.", "The distance to the next band is the least at one k-point, among the states within 0.1 eV of the edge.", "A density-of-states mass is that of one band with both spins which would hold as many carriers.", "The moments are held in their order, which a real crystal may have lost at 300 K. Another order, even of nearly the same energy, can halve or double a heavy mass.", "Values are capped at 50 mₑ. A heavier mass is only rough, and the interpolation's noise can make it far too light.", "These masses can depend strongly on the U, and with the same U two codes differed by a quarter in one of our tests. Real carriers in such a crystal may hop as small polarons, which are left out.", "Coordinates of k are in the reciprocal axes of the conventional cell.", "The remaining notes are on the crystal's structure and ground state.", "In our tests on five chlorides and bromides, the gap in r²SCAN with a U was up to 1.5 eV too narrow. We have tested no fluoride, whose gap may be several eV too narrow.", "r²SCAN+U can choose the wrong magnetic order, or give one to a crystal that really has none."], "caution": "Some of these results are doubtful; see the notes after them.", "values": {"electron_mass_mₑ": "over 50", "electron_masses_by_direction_mₑ": {"in the ab plane": "over 50", "along c": "over 50"}, "electron_density_of_states_mass_mₑ": 34, "effective_density_of_conduction_states_at_300_K_per_cm3": 4.9e+21, "conduction_bottom_at": "zone-boundary point k = (0, 0, 1.5)", "distance_to_the_next_conduction_band_of_its_spin_eV": 2.17, "distance_to_the_conduction_bottom_of_the_other_spin_eV": 1.28, "hole_mass_mₑ": 41, "hole_masses_by_direction_mₑ": {"in the ab plane": 30, "along c": "over 50"}, "hole_density_of_states_mass_mₑ": 20, "effective_density_of_valence_states_at_300_K_per_cm3": 2.2e+21, "valence_top_at": "zone-boundary point k = (0, 0.5, 1)", "distance_to_the_next_valence_band_of_its_spin_eV": 0.0, "distance_to_the_valence_top_of_the_other_spin_eV": 0.91}, "structure": {"cell": {"a": 4.817, "c": 24.227}, "sites": [["Tl", "3a", 0, 0, 0], ["Be", "6c", 0, 0, 0.2377], ["V", "3b", 0, 0, 0.5], ["F", "6c", 0, 0, 0.2991], ["F", "18f", 0.0138, 0.3813, 0.8806]], "relaxed_in": "r²SCAN+U (U = 1 eV on V)", "starting_structure": "a calculated one from the Alexandria database"}, "ground_state": {"method": "r²SCAN+U", "program": "dft", "energy_above_hull_meV_per_atom": 17, "magnetic_order": "ferromagnetic", "kind_of_order_is_decided_in_this_method": false}, "notes_on_the_results": {"notes": ["The conduction band comes within 0.02 eV of its bottom at the zone-boundary point k = (0, 0.5, 1) too.", "Electrons, whose edge lies at the zone-boundary point k = (0, 0, 1.5): 4600 mₑ in the ab plane and 1700 along c, with a harmonic mean of 2900. Their band comes within 0.02 eV of that edge at the zone-boundary point k = (0, 0.5, 1), where the gap counts as direct. Their density-of-states mass, that of one band with both spins which would hold as many carriers as all their valleys do, is 33.7 mₑ. At the edge's own wavevector, the next band of its spin lies 2.32 eV higher. Among the states within 0.1 eV of the edge, that vertical distance falls to about 2.17 eV. The other spin's edge lies about 1.28 eV higher.", "Holes, whose edge lies at the zone-boundary point k = (0, 0.5, 1): 29.5 mₑ in the ab plane and 200 along c, with a harmonic mean of 41.1. Their density-of-states mass, that of one band with both spins which would hold as many carriers as all their valleys do, is 19.5 mₑ. At the edge's own wavevector, the next band of its spin lies 0.12 eV lower. Among the states within 0.1 eV of the edge, that vertical distance falls to zero. The other spin's edge lies about 0.91 eV lower.", "The gap of these bands, 1.96 eV, is well under HSE06's, 3.80, but HSE06 can overstate the gaps of such compounds, so either may be the nearer.", "The remaining notes are on the crystal's structure and ground state.", "The magnetic order is undecided, since the lowest states are too close to rank with confidence."], "on_the_method": {"known_error": "We have no test on magnets or on bands as narrow as its electrons' and holes', whose masses depend strongly on the functional and the U, and whose real carriers often hop as small polarons."}}, "run_times": {"this_property": ["r²SCAN+U single point with band energies, 4 runs (12 atoms, 256 k-points, spin-polarised): from 9 s (bands at 36 k-points) to 23 s (bands at 320 k-points) on 16 vCPUs, summing to 55 s.", "BoltzTraP2, band interpolation and Boltzmann transport (12 atoms, 3 bands, 68 irreducible k-points): 4 s on 4 vCPUs (AMD EPYC).", "Together these used 15 vCPU-minutes."]}}